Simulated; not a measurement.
{"fragment": "CH2NH2", "formula": "CH4N", "face": "ZrSi₂(021)", "about": "Part of a network of reactions for the thermal atomic layer deposition of ZrSi2 on itself. The slab was cut from the crystal at rev-vdW-DF2's lattice (a = 3.698, b = 14.789, c = 3.674 Å), and is 8.9 Å thick, with its lowest 56% of atoms held and Si outermost. In rev-vdW-DF2 it had the lowest surface energy, by only 2.8%, of 36 endings of 9 low-index faces that aren't polar, each in its smallest cell, at chemical potentials midway between those of the film's equilibria with its two neighbouring solids. In rev-vdW-DF2's tests of this slab with Cl, CO and an adatom, a finer k-mesh than the energies' moved an energy of adsorption by up to 0.02 eV (1.3%), a wider cell (where the site was the same) by 0.03 eV (2.3%), and more held layers by 0.10 eV (7.1%), where the percentages are of those energies' mean size. By rev-vdW-DF2's static energies this ending would take up more Si even at the film's Si-poor limit, so a lone fragment here binds to a face that would probably be partly covered.", "method": "Plane-wave PAW DFT. rev-vdW-DF2 made the structures and vibrations, from starts that learned potentials proposed, and r²SCAN+rVV10, optB88-vdW and RPBE are single points on those structures. optB88-vdW is close kin to rev-vdW-DF2, so their agreement shows little, and RPBE has no dispersion, so it binds large fragments too weakly. A star marks what is adsorbed. Each fragment is alone in its cell on a clean face, where a film that grows is crowded and rough. Energies are electronic, with no zero-point energy unless they say so. The slab is Zr18Si36, with its lowest 30 atoms held, in a cell of 0.92 nm² by 25 Å, with a dipole correction. Its k-mesh is 2×2 shifted for structures and 3×3 for energies, which are extrapolated from a Gaussian smearing of 0.2 eV. Each energy had a search for lower electronic states. rev-vdW-DF2's also tested for a magnet, and the other methods have spin only where it found one. Free molecules and solids were relaxed in rev-vdW-DF2 too, in cells and meshes of their own, and each method has one cutoff for them and the slab. Atoms count as bonded within 1.22 times the sum of their covalent radii plus 0.1 Å, and hollows of different stacking aren't told apart. Wavenumbers are with the slab held still, so by the reduced mass the stretch of a bond to one of its atoms is too low, by up to about half where that atom is much the lighter.", "search": "The learned potential PET-MAD relaxed 40 starts, which were made by docking it at random sites. It then tried 16 changes to the lowest. Another learned potential relaxed 96 more starts. DFT relaxed 2 of the proposed structures.", "known_errors": ["Against 9 binding energies of H, O and small molecules on Ru, Rh and Ir, derived from measurements, the mean absolute error was 0.33 eV (29% of the mean size) in rev-vdW-DF2, 0.49 (43%) in r²SCAN+rVV10, 0.33 (29%) in optB88-vdW and 0.29 (25%) in RPBE. In rev-vdW-DF2, all of them were too strong. RPBE's error is mostly that of NH₃ and two alkanes, which it binds too weakly or not at all. In rev-vdW-DF2, 7 differences between them of over 0.2 eV (0.61 on average) were 25% off, and 100% had the right sign. So rev-vdW-DF2 missed our pass mark (0.2 eV and 25%, with differences under 50% off and 85% right in sign). Trends between faces are barely tested. No measured case had a halogen, a precursor or a large ligand, or was on Mo or a compound.", "A random 75 early fragments were searched again, about three times as hard and from another seed. In rev-vdW-DF2 that found a state over 0.1 eV lower (3% of a mean formation energy) in 6 of them, by at most 0.8 eV. The larger ones among them had had about 50 to 65 starts on PET-MAD, where later ones have 112."], "formation_energy_eV": {"reaction": "CH4(g) + NH3(g) → CH2NH2* + 1.5 H2(g)", "rev-vdW-DF2": -0.15, "r²SCAN+rVV10": -0.14, "optB88-vdW": -0.15, "RPBE": 0.68, "range": "0.83 eV, 296% of their mean size (0.01 eV without RPBE)", "signs": "differ, but only by RPBE's"}, "in_rev-vdW-DF2": {"bonded": "C to 1 Si; N to 1 Zr", "bonds_to_the_slab_Å": {"C1–Si(s)": [1.93], "N4–Zr(s)": [2.4]}, "own_bonds_Å": {"C1–H2": 1.1, "C1–H3": 1.1, "C1–N4": 1.49, "N4–H5": 1.03, "N4–H6": 1.03}, "bader_charge_e": -0.62, "bader_charges_e": {"C1": -0.33, "H2": 0.03, "H3": 0.02, "N4": -1.07, "H5": 0.36, "H6": 0.36}, "work_function_eV": {"clean": 4.95, "with_it": 4.17}, "d_band_centre_of_the_bonded_atoms_when_clean_eV": 1.3, "largest_move_of_a_slab_atom_Å": 0.24, "structure_Å": "C1 0.00 0.00 1.25; H2 -0.62 -0.88 1.49; H3 0.81 0.07 2.00; N4 -0.87 1.20 1.23; H5 -1.57 1.20 1.98; H6 -0.30 2.05 1.34; Si(s) 0.65 -0.25 -0.55; Zr(s) -1.70 1.38 -1.01"}, "run_times": ["a search for a fragment's poses with the learned potential PET-MAD (60 atoms): 131 s on 16 vCPUs (Intel Xeon).", "relaxations with a learned potential, and not DFT (60 atoms): 12 s on one shared H100.", "rev-vdW-DF2 relaxation of a slab, 3 runs (54 to 60 atoms): 18 to 82 s each on 16 vCPUs (AMD EPYC, Intel Xeon).", "rev-vdW-DF2 single point on a slab, with a search for lower electronic states, 3 runs (54 to 60 atoms): 11 to 155 s each on 16 vCPUs (AMD EPYC, Intel Xeon).", "r²SCAN+rVV10 single point on a slab, with a search for lower electronic states, 2 runs (54 to 60 atoms): 105 to 131 s each on 16 vCPUs (Intel Xeon).", "optB88-vdW single point on a slab, with a search for lower electronic states, 2 runs (54 to 60 atoms): 37 to 50 s each on 16 vCPUs (AMD EPYC, Intel Xeon).", "RPBE single point on a slab, with a search for lower electronic states, 2 runs (54 to 60 atoms): 16 to 21 s each on 16 vCPUs (AMD EPYC).", "rev-vdW-DF2 force constants of an adsorbate by finite differences in the DFT code (60 atoms): 359 s on 16 vCPUs (Intel Xeon)."]}